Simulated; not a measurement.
{"formula": "CaMoO4", "space_group": "I4_1/a", "property": "a structure, formation energy and energy above competing phases from up to four learned potentials", "method": {"name": "a look by learned potentials, starting from the crystal as relaxed in r²SCAN", "program": "UPET 0.3.1; MACE 0.3.16; ASE 3.30", "run_in": "the learned potential PET-MAD", "as_run": ["Learned potentials relaxed the crystal again, with its symmetry kept, so the structure and all values here come from their relaxations and not from DFT's. They give no moments and no gap. This is PET-MAD's structure."], "in_general": "Up to four learned potentials, and not DFT, relax the crystal, its elements and its likeliest competing phases: PET-MAD 1.6 and PET-OMATPES, which learned r²SCAN, and PET-OMat and MACE-MPA-0, which learned PBE. The first that suits it gives the values. None has dispersion or tells magnetic orders apart. For nine in ten dense, nonmagnetic crystals, volume was within 1% of r²SCAN's, and energy above competing phases within 25 meV per atom. ASE relaxes each structure, and our own scripts compare their energies. A gas is taken as a solid, with a fixed correction to r²SCAN's gas in the potentials that learned that functional."}, "notes": ["potential | learned from | space group | volume (Å³ per atom) | formation energy (eV per atom) | height above the lowest mixture (meV per atom) | height above the formula's lowest other listed structure (meV per atom)", "Fixed settings of the potentials' relaxations of a crystal and its competing phases, unless a run says otherwise: BFGS moves the atoms and the cell together, in steps of up to 0.15 Å, until the forces are under 0.003 eV/Å or ten energies in a row lie within 0.04 meV per atom. It stops after 300 steps, or fewer in a cell of over 20 atoms, and has then settled only if its energy moved by under 2 meV per atom in the last fifth of those steps."], "structure": {"origin_choice": 2, "cell": {"a": 5.226, "c": 11.383}, "sites": [["Ca", "4a", 0, 0.25, 0.125], ["Mo", "4b", 0, 0.25, 0.625], ["O", "16f", 0.1506, 0.0075, 0.7097]], "relaxed_in": "r²SCAN", "starting_structure": "a measured one from the Crystallography Open Database"}, "values": {"volume_in_a_learned_potential_at_its_own_relaxed_structure_in_Å³_per_atom": 12.98, "formation_energy_in_a_learned_potential_at_its_own_relaxed_structures_in_eV_per_atom": -2.751, "energy_above_competing_phases_in_a_learned_potential_at_its_own_relaxed_structures_in_meV_per_atom": -187}, "notes_on_the_results": {"notes": ["Learned potentials relaxed the crystal again, with its symmetry kept, so the structure and all values here come from their relaxations and not from DFT's. They give no moments and no gap. This is PET-MAD's structure.", "Relaxed CaMoO₄: space group I4_1/a, 12 atoms in the primitive cell, 12.98 Å³ per atom, 4.26 g/cm³", "{\"group\": \"I4_1/a\", \"origin\": 2, \"cell\": {\"a\": 5.222, \"c\": 11.427}, \"sites\": [[\"Ca\", \"4a\", 0, 0.25, 0.125], [\"Mo\", \"4b\", 0, 0.25, 0.625], [\"O\", \"16f\", 0.1504, 0.0068, 0.7093]]}", "Neighbours: Ca has 8 O (4 at 2.45 and 4 at 2.46 Å) [CaO₈ triangular dodecahedron]. Mo has 4 O at 1.78 Å [MoO₄ tetrahedron, angles 107 to 114°]. O has 1 Mo at 1.78 Å and 2 Ca at 2.45 and 2.46 Å. The shortest Ca–Mo distance is 3.69 Å, Ca–Ca 3.87 Å and Mo–Mo 3.87 Å.", "PET-MAD | r²SCAN | I4_1/a | 12.98 | −2.751 | −187 | −41", "PET-OMATPES | r²SCAN | I4_1/a | 12.98 | −2.744 | −190 | −46", "PET-OMat | PBE | I4_1/a | 13.44 | not given | not given | −13", "MACE-MPA-0 | PBE | I4_1/a | 13.79 | not given | not given | −19", "Each potential's energies are on its own scale. It relaxed the elements too, and the listed phases that were likeliest to compete: 4 compounds of other formulas and one other structure of this formula. In PET-MAD the energy above these competing phases is −187 meV per atom, which is the height above the mixture.", "PET-OMat and MACE-MPA-0 learned the oxides and fluorides of Mo with a Hubbard U and the metal without, so those energies can't be compared. Given the above, the following numbers count as no result, and can be far off. PET-OMat gave a formation energy of −1.698 eV per atom and a height of −122 meV per atom above the lowest mixture. MACE-MPA-0 gave a formation energy of −1.585 eV per atom and a height of −132 meV per atom above the lowest mixture.", "In each potential, the lowest mixture is 67% CaMo₂O₇ (from the Materials Project, space group P2_1) and 33% Ca₃MoO₆ (from Alexandria, space group R-3), by atoms. In each potential, the formula's lowest other listed structure is CaMoO₄ (structure by analogy, space group I4_1/amd).", "Relaxing the crystal took 12 steps in PET-MAD, 9 steps in PET-OMATPES (from PET-MAD's result), 16 steps in PET-OMat and 19 steps in MACE-MPA-0."]}, "run_times": {"this_calculation": ["The learned potentials MACE-MPA-0, PET-MAD, PET-OMat and PET-OMATPES, relaxation in each, 11 runs: from 24 s (1 atom) to 80 s (20 atoms) on 4 vCPUs, summing to 7.8 min."]}}